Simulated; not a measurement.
{"compound": "Fe(C5H4I)(C5H5)", "formula": "C10H9FeI", "g_per_mol": 311.9, "ligands_with_charges_guessed_from_their_bond_lengths": {"C5H4I": "Ic1cc[cH-]c1, bound by 5 C", "C5H5": "c1cc[cH-]c1, bound by 5 C"}, "crystal": "The start is a measured structure (at 100 K, Romanov et al., 2009, doi:10.1107/S0108270109034763; COD 2017399). As it's used here, it's in P-1 and is made of molecules, with 4 C10H9FeI in a primitive cell.", "method": "Plane-wave PAW DFT in VASP 6.6.1, at 520 eV, without spin–orbit coupling. rev-vdW-DF2 relaxed the crystal, with its cell and in its starting symmetry unless a mode at Γ proved clearly unstable, and the free molecule. r²SCAN-D4, r²SCAN+rVV10 and, in all but the dearest crystals, PBE0-D4 are single points on those structures. The compound is taken to stay this crystal and to evaporate whole: melting, other crystal forms, the loss of a ligand and decomposition weren't calculated, so a value doesn't show that it can be sublimed. Each molecule is in a cube that keeps it over 9 Å from its images, with a dipole correction. The crystal's k-mesh is 2×2×2 for its energies, in a primitive cell of 7.6×11.3×11.6 Å. PBE0's exact exchange is cut off at 7 Å in both phases. No larger or smaller molecule was tried in the vapour. Every method shares rev-vdW-DF2's harmonic vibrations. The crystal has no thermal expansion or disorder, which overstates the entropy of sublimation and the pressure. The gas is ideal, with one conformer and any mirror image. Above its melting point the real pressure is the liquid's, which is lower. The vibrations come from finite differences, of 0.007 Å in the gas and 0.007 Å in the crystal, in a cell of 168 atoms at one k-point, with Phonopy and no dipole–dipole correction. Imaginary modes count as real, and none as under 8 cm⁻¹. By our own approximation, each group that can turn has a weak further spring, so that its entropy tends to a free rotor's and doesn't grow without limit.", "known_errors": ["In a check against measurements, rev-vdW-DF2 met our marks for enthalpies and temperatures, but missed our mark for changes between like compounds. They're mostly halides, carbonyls, cyclopentadienyls and β-diketonates, with no amide or alkoxide. Some vibrations, single points and gases' shapes were redone after its first scores.", "On 69 measured crystals the enthalpy's mean error was 13% in rev-vdW-DF2, 13% in r²SCAN-D4, 19% in r²SCAN+rVV10 and 11% in PBE0-D4, with biases of +8%, +3%, +17% and +3%. Part of that is the measurements', as two of one compound differ by 13% on average, in the 39 that have several. In rev-vdW-DF2 the change between 92 like pairs was off by 14 kJ/mol (81% of its mean size), with the right sign in 40 of the 53 changes of 10 kJ/mol or more.", "On 29, the kelvins at which a measured pressure is reached were off by 8%, 12%, 8% and 12%, in that order of methods, and the pressures by a mean 1.0, 1.6, 1.0 and 1.7 powers of ten. For the 16 metal-organics, hypothetical packings included, log10 of the calculated pressure over the measured one averaged +1.2, +1.9, +0.1 and +2.4, and 9 M(acac)3's entropies of sublimation were 12 to 20% too high, which r²SCAN+rVV10's high enthalpies offset.", "Hypothetical packings were off by 24% in 25 enthalpies and 15% in 6 temperatures, in rev-vdW-DF2. The worst temperature, ZrBr4's, was off by -44%.", "A second DFT program, our DFT code, repeated 44 early crystals' static energies on the same structures. It differed by a mean 1.5% in r²SCAN+rVV10, but was always lower in rev-vdW-DF2: by 4 to 7% for compounds with carbon, and by up to 18% for halides.", "In small crystals, 680 eV (six tested) or finer grids (five) moved the static energies by 0.6% at most. Another 3 Å on the least vacuum and the mesh's least repeat (eleven) moved them by up to 0.3%, or 2% in SbI3. A larger cell for the vibrations moved six crystals' entropies by up to 1.6%, and their lowest optical modes by up to 7%, but in 39 whose first cell had forces of over 0.04 eV/Å it moved the entropy by up to 6%, and in 17 of those a low mode by 10 to 58%. ", "For a random 30 early molecules of over 35 atoms, a longer search of the gas's shapes, from another seed, gained at most 0.6 kJ/mol (0.3% of the static energy). "], "spin": {"net_unpaired_electrons": "0", "about": "No other spin of the crystal's own molecule was calculated."}, "sublimation": [{"change": "Fe(C5H4I)(C5H5), crystal → Fe(C5H4I)(C5H5), gas", "static_energy_kJ_per_mol": {"rev-vdW-DF2": 92.3, "r²SCAN-D4": 81.2, "r²SCAN+rVV10": 94.4, "PBE0-D4": 86.9, "range": "13.2 kJ/mol, 15% of their mean size"}, "enthalpy_at_298_K_kJ_per_mol": {"rev-vdW-DF2": 87.3, "r²SCAN-D4": 76.3, "r²SCAN+rVV10": 89.4, "PBE0-D4": 81.9, "range": "13.1 kJ/mol, 16% of their mean size"}, "entropy_at_298_K_and_1_bar_J_per_mol_K": 193, "zero_point_change_kJ_per_mol": -2.1}], "vapour_pressure_over_the_crystal": {"°C": [25, 75, 125], "log10_Pa": {"r²SCAN-D4": [1.7, 5.0], "r²SCAN+rVV10": [-0.6, 1.7, 3.3], "PBE0-D4": [0.7, 2.8, 4.3]}, "K_at_which_it_is_133_Pa_(1_Torr)": {"rev-vdW-DF2": 352, "r²SCAN-D4": 307, "r²SCAN+rVV10": 361, "PBE0-D4": 330, "range": "54 K, 16% of their mean size"}}, "parts_of_the_first_static_energy_kJ_per_mol": {"parting_the_rigid_molecules_in_rev-vdW-DF2": 92.9, "their_relaxing_in_the_gas_in_rev-vdW-DF2": -0.7, "the_D4_term_of_r²SCAN-D4": 51.2, "the_D4_term_of_PBE0-D4": 91.5}, "in_rev-vdW-DF2": {"mean_bonds_Å": {"measured": {"Fe–C": 2.045}, "relaxed_crystal": {"Fe–C": 2.031}, "gas": {"Fe–C": 2.031}}, "crystal": {"density_g_per_cm3": 2.234, "short_contacts_between_molecules_Å": {"C···H": 2.56, "H···H": 2.18, "C···C": 3.39, "Fe···C": 4.29}, "lowest_optical_modes_at_Γ_cm-1": "17 22 24 27 28 29 37 37 41 42 46 48", "space_group": "P-1", "hall_symbol": "-P 1", "cell_Å_and_degrees": [7.612, 11.281, 11.639, 72.249, 79.976, 79.172], "fractional_sites": "I 0.6495 0.9303 0.1846; I 0.6900 0.8431 0.5440; Fe 0.3691 0.6713 0.2942; Fe 0.9463 0.7415 0.8124; C 0.1124 0.6362 0.3598; C 0.2356 0.5601 0.4428; C 0.1251 0.7655 0.3431; C 0.3250 0.6432 0.4774; C 0.2563 0.7700 0.4157; C 0.4258 0.6227 0.1360; C 0.5526 0.5517 0.2186; C 0.4332 0.7540 0.1143; C 0.6395 0.6385 0.2492; C 0.5648 0.7631 0.1847; C 0.9340 0.9074 0.8504; C 0.0253 0.9123 0.7305; C 0.0308 0.8072 0.9355; C 0.1788 0.8158 0.7413; C 0.1818 0.7504 0.8681; C 0.9346 0.5562 0.8395; C 0.7843 0.6110 0.9091; C 0.9314 0.6248 0.7137; C 0.6864 0.7136 0.8270; C 0.7777 0.7214 0.7067; H 0.0297 0.6016 0.3135; H 0.2596 0.4575 0.4714; H 0.0502 0.8452 0.2834; H 0.4299 0.6148 0.5371; H 0.3016 0.8547 0.4197; H 0.3355 0.5826 0.1001; H 0.5756 0.4495 0.2536; H 0.3530 0.8326 0.0567; H 0.7397 0.6158 0.3118; H 0.8100 0.9664 0.8729; H 0.9830 0.9751 0.6453; H 0.9936 0.7783 0.0338; H 0.2737 0.7945 0.6662; H 0.2795 0.6700 0.9056; H 0.0352 0.4773 0.8762; H 0.7506 0.5821 0.0075; H 0.0278 0.6099 0.6367; H 0.5680 0.7763 0.8510"}, "gas": {"Fe(C5H4I)(C5H5)": {"search": "The learned potential OrbMol-v2 relaxed 16 shaken starts, with any groups turned, and no other isomer tried. DFT relaxed the shape that it has in the crystal's start, and the potential's lowest. The first ended lower, by 3.2 kJ/mol. One ring was then turned halfway to its next atom and it was relaxed again, which gained under 0.3 kJ/mol, if anything.", "ligand_atoms_at_bonding_distance": "Fe has 10 C", "dipole_D": 1.92, "symmetry_within_0.3_Å": {"symmetry_number": 1}, "lowest_modes_cm-1": "33 71 161 190 206 264 326 386 392 496 504 510", "structure_Å": "I 1.198 1.206 1.420; Fe -0.807 -0.816 -0.962; C -2.578 -0.863 -1.968; C -2.460 -1.999 -1.103; C -2.486 0.319 -1.162; C -2.295 -1.519 0.238; C -2.310 -0.087 0.200; C 0.653 -0.842 -2.382; C 0.771 -1.979 -1.516; C 0.734 0.345 -1.581; C 0.926 -1.507 -0.171; C 0.898 -0.073 -0.218; H -2.692 -0.892 -3.050; H -2.468 -3.042 -1.412; H -2.516 1.345 -1.523; H -2.155 -2.133 1.125; H -2.159 0.576 1.050; H 0.498 -0.873 -3.458; H 0.721 -3.022 -1.822; H 0.671 1.373 -1.928; H 1.033 -2.112 0.726"}}}, "run_times": ["r²SCAN single point on a molecule, to choose its spin, in VASP (21 atoms): 59 s on 16 vCPUs (AMD EPYC).", "rev-vdW-DF2 relaxation of a crystal and its cell in VASP (84 atoms): 1,297 s on 16 vCPUs (AMD EPYC).", "rev-vdW-DF2 force constants of a crystal by finite differences in VASP, 5 runs (168 atoms): 8,208 to 10,887 s each on 16 vCPUs (AMD EPYC, Intel Xeon).", "phonons and free energies from the force constants, in Phonopy (84 atoms): 4 s on 4 vCPUs (AMD EPYC).", "single points on a crystal, up to r²SCAN+rVV10, in VASP (84 atoms): 776 s on 16 vCPUs (AMD EPYC).", "single points on a crystal, up to PBE0, in VASP (84 atoms): 6,212 s on 32 vCPUs (AMD EPYC).", "rev-vdW-DF2 single point on a molecule in its crystal's shape, in VASP, 2 runs (21 atoms): 138 to 170 s each on 16 vCPUs (AMD EPYC, Intel Xeon).", "a search of a molecule's shapes, with the learned potential OrbMol-v2 (21 atoms): 27 s on 8 vCPUs (Intel Xeon).", "rev-vdW-DF2 relaxation of a molecule in VASP, 3 runs (21 atoms): 237 to 600 s each on 16 vCPUs (AMD EPYC).", "rev-vdW-DF2 force constants of a molecule by finite differences in VASP, 2 runs (21 atoms): 1,083 to 1,471 s each on 16 vCPUs (AMD EPYC).", "single points on a molecule, up to r²SCAN+rVV10, in VASP (21 atoms): 296 s on 16 vCPUs (AMD EPYC).", "single points on a molecule, up to PBE0, in VASP (21 atoms): 165 s on 16 vCPUs (AMD EPYC)."]}